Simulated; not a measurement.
{"formula": "Ba2Si", "space_group": "Pnma", "property": "point defect", "of": {"defect": "Y on Ba's site", "site": ["Ba", "4c", 0.1464, 0.25, 0.5835]}, "method": {"name": "HSE06 supercell at one k-point, with the atoms held where r²SCAN left them after a search in PBEsol, and corrected for its size", "program": "VASP 6.6.1, with our DFT code for the band gap and the permittivities, and pydefect 0.10.1 for the correction"}, "notes": ["Only the nearest neighbours are listed, so longer bonds may be left out.", "A shallow level's depth isn't the hybrid's own, since the model takes its mass and permittivity from the study in r²SCAN."], "caution": "Some of these results are doubtful; see the notes after them.", "values": {"host_band_gap_eV": 0.3, "stable_charges": [1, 0], "further_charges_may_be_stable": true, "transition_levels": [{"charges": "+1/0", "above_valence_band_eV": 0.3, "below_conduction_band_eV": 0.0, "kind": "shallow donor"}]}, "structure": {"cell": {"a": 8.465, "b": 5.411, "c": 10.121}, "sites": [["Ba", "4c", 0.0189, 0.25, 0.1715], ["Ba", "4c", 0.1464, 0.25, 0.5835], ["Si", "4c", 0.2492, 0.25, 0.9003]], "relaxed_in": "r²SCAN", "starting_structure": "a calculated one from the Materials Project"}, "ground_state": {"method": "r²SCAN", "program": "our DFT code", "energy_above_hull_meV_per_atom": 0, "magnetic_order": "none"}, "notes_on_the_results": {"notes": ["Charges from +1 to −1 were calculated, in a supercell of 48 atoms whose images lie 13.2 Å apart. There, at one mean-value k-point, away from Γ, VASP relaxed eleven defect structures with PBEsol, and then, with r²SCAN, the best at each charge that the defect held. A relaxation stops, often at its first step in the second functional, once it is predicted to gain under 4 meV more in the first or 8 meV in the second, and that gain is counted. One that runs out of steps may have up to 50 meV left. The size correction (after Kumagai and Oba) uses a static permittivity of 26 to 39 by axis, from our DFT code's perturbation theory with r²SCAN. That functional gives this crystal a direct gap of only 0.16 eV, so the permittivity is a rough one, from a coarse k-mesh that avoids the points of high symmetry. Of two sites it is on the one that is lowest at a charge of +1, by 0.70 eV in PBEsol. Its other charges were started only there, and on another site its levels may differ.", "VASP then ran HSE06 on two of the defect's structures and on the perfect cell, with the atoms held. Those are the states that were stable in r²SCAN or might become so, and the hybrid hasn't tested any other charge. The valence-band top is the perfect cell's highest level, moved by r²SCAN's step from its k-point to the true top, and the gap of 0.3 eV is HSE06's by our DFT code.", "As the Fermi level rises through the gap, the defect's charge goes from +1 to 0. (+1/0) is shallow: no deeper state of its electron was found, and a hydrogen-like model with a calculated band mass of 0.27 free-electron masses binds it by under 0.01 eV. No negative state was found to be stable in the gap.", "Counting from the valence-band top, the study from r²SCAN's energies, in the same gap, has (+1/0) shallow, under 0.01 eV from the conduction-band bottom by a hydrogen-like model.", "At a charge of +1, it has 4 Si at 3.00 to 3.04 Å and 6 Ba at 3.85 to 4.03 Å, where Ba had 4 Si at 3.32 to 3.40 Å and 6 Ba at 3.93 to 4.04 Å.", "In HSE06 some of the charge is in a band at a charge of 0, so that state is left out.", "At a charge of −1 the extra electrons spread widely from each of the search's usual starting structures that settled in PBEsol, whose conduction band lies too low. So four distorted starting structures were relaxed again at a k-point where that band lies 0.26 eV higher. None gave a settled structure with those electrons localised in the gap. A DX centre isn't ruled out.", "These further numbers aren't settled. A state at a charge of 0 isn't counted, since some of the charge is in a band. If it is counted, then by HSE06's own states, at +1 and 0, (+1/0) lies 0.34 eV inside the conduction band. The energy of so spread an electron depends on the cell. At its one k-point, the perfect crystal's lowest empty level lies 0.46 eV above the conduction-band bottom, and the electron gains up to 0.07 eV by exchange with itself.", "The remaining notes are on the crystal's structure and ground state.", "In r²SCAN, a gap as narrow as this crystal's is often half the real one, or less."], "on_the_method": {"known_error": "Twenty donors' levels were 0.13 eV from measured ones on average, but the eight deeper than 0.1 eV were 0.3 off and the worst 1.2."}}, "run_times": {"this_property": ["Our DFT code, r²SCAN single point, 2 runs (12 atoms): 10 s (24 k-points) and 18 s (90 k-points) on 4 vCPUs (Intel Xeon).", "Our DFT code, HSE06 single point with band energies, 2 runs (12 atoms, 32 k-points): 69 s (bands at 2 k-points) and 92 s (bands at 4 k-points) on 32 vCPUs (Intel Xeon).", "Our DFT code, r²SCAN single point with band energies (12 atoms, 54 k-points, bands at 4 k-points): 15 s on 4 vCPUs (Intel Xeon).", "Our DFT code, r²SCAN DFPT permittivity and Born charges with their ground state (12 atoms, 24 k-points): 3.1 min on 16 vCPUs (Intel Xeon).", "Our DFT code, r²SCAN DFPT Γ-point phonons with their ground state (12 atoms, 24 k-points): 5.2 min on 16 vCPUs (Intel Xeon).", "pydefect, finite-size charge corrections, 11 runs: 2 to 4 s each on 4 vCPUs, summing to 27 s.", "Its runs, timed or not, include those on the perfect crystal, and the semilocal search for the defect's structures."]}}